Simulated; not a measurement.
{"property": "the formation energy and dipole of a step, from a vicinal face", "crystal": "NiSi₂, in the fluorite structure", "terrace": "(111)", "step": "the B step (close-packed, with a triangular microfacet)", "vicinal_face": "(110)", "PBEsol_sizes_ang": {"terraces' width": 4.4, "step's period": 3.81, "step's height": 3.11}, "series": ["The B step (close-packed, with a triangular microfacet) on NiSi₂(111), by the terraces' width", "The B step (close-packed, with a triangular microfacet) between (111) terraces, on the (110) faces of fluorite crystals, by the crystal"], "method": "Plane-wave PAW DFT in VASP 6.6.1, in r²SCAN+rVV10, PBEsol, RPBE and LDA, with the datasets Si and Ni (made for PBE), a cutoff of 400 eV and 0.3 eV of first-order Methfessel–Paxton smearing, from which the energies are extrapolated to none. In rVV10, b is 11.95. PBEsol relaxed the atoms, keeping their symmetry, until no force passed 0.010 eV/Å, with rough real-space projectors and 36 k-points in the whole zone. Each method's energy is a single point on that structure, stretched to the method's own bulk lattice, on 198 k-points in PBEsol and as dense a mesh in the others. Each slab's energy includes a small correction for the truncation of its Ewald sum. The runs have no spin. There is no spin–orbit, zero-point or thermal term. No reconstruction was tried, though some real faces and edges have one.", "definitions": "A vicinal face is a regular staircase of terraces and steps, each one layer high. The step's energy is the face's energy less that of its terraces, for each period or length of step, so it includes the steps' interaction at this spacing. The terraces' part is read from a straight line through the energies of relaxed flat slabs of 3 to 8 layers, whose single points have 841 k-points, at as many Ni atoms for the area projected on the terrace. That fit, and the mean that gives the terrace's work function, weight the thicker slabs more. A layer is the three atomic planes Si–Ni–Si, and the terrace ends in a whole one. The edge can end at different rows of atoms, and 3 such endings are given, from the lowest in PBEsol up. Each is the one that lacks fewest neighbours for its composition, of those in which each of the layer's planes ends in a whole row. Compositions that are off by 1.5 atoms or more in each period weren't tried, nor edges with a singly bonded atom. No edge with partly filled rows or swapped atoms was tried. An edge with more or less Si has an energy that depends on the chemical potentials. It's given midway between the limits that the pure elements set at 0 K, and at each limit, though other compounds may narrow that range. The dipole is the fall in the work function from the flat terrace's, times the face's area for each period of step and the vacuum's permittivity, and is positive with its positive end outward. Each slab was cut from the bulk crystal with a centre of inversion, so that its two faces are alike, and no atom is held. Lengths are in Å, and atoms are listed from the outermost in. Neighbours are those within 2.80 Å as cut. An atom's move and the mean change in its distances to them are from the slab as cut. Its d centre is the mean energy of its filled d states, relative to the Fermi level.", "known_errors": "This method missed our check against 13 measured step energies, some of which are free energies at high temperature. r²SCAN+rVV10's median error was 17% (PBEsol 11%, LDA 14%, RPBE 41%), within our mark of 20%, but only 61% of clearly different pairs came in the right order, where we asked for 80%. Its eight values on Cu, Ag, Pt and Pb were all within 20%, and two on TiN(100) within 31%. On Nb(110) it was five times the measured value, whose surface probably held oxygen. Its dipoles were 28% under the measured one on Cu(111), and 76% under on Pt(111). In PBEsol tests, steps' energies on Cu(111), Cu(100), Ru(0001), Mo(110) and Ir(111) stayed within ±1.5% in slabs 16 to 24 Å thick. Al's were up to 17% higher at 18 Å than at 24 Å with a denser k-mesh and wider smearing, and their dipoles were up to 3.5 times as large, or of the other sign. From 24 to 36 Å, four of Al's then stayed within ±3%, though their dipoles still moved by 10 to 28%. One on Ir(110) varied by ±9% from 18 to 30 Å, one on Pb(100) by ±10% from 18 to 24 Å, and one on Pb(111) by ±13% from 18 to 36 Å. On wide terraces of Cu and Ag, a k-mesh 1.7 times as dense each way moved them by 1 to 3%. Relaxing in each method moved those on Cu, Ru, Mo and TiN(100) by at most 0.5%. None of 13 steps found a lower structure when shaken in a cell twice as long.", "endings": [{"ending": "the first, in which the atom with fewest neighbours is Ni, with 6, and each period has no excess of either element", "step_energy_meV_per_period": {"r²SCAN+rVV10": 410, "PBEsol": 414, "RPBE": 287, "LDA": 442}, "step_energy_meV_per_ang": {"r²SCAN+rVV10": 107.8, "PBEsol": 108.6, "RPBE": 74.2, "LDA": 116.6}, "agreement": "The methods agree on its sign, and their range is 40% of their mean.", "changes_in_PBEsol's_energy_per_period_in_numerical_checks": {"a slab about 13 Å thick in place of 18": "-13 meV (3%)", "a k-mesh about 1.25 times as coarse each way": "+0 meV (0%)", "the two flat slabs of the nearest thicknesses in place of the line through all": "-13 meV (3%)"}, "trial_with_spin": "In r²SCAN+rVV10, on the relaxation's k-mesh and begun with 1 μB on each transition-metal atom, the thinner slab kept no moment over 0.05 μB.", "vicinal_face's_surface_energy_J_per_m2": {"r²SCAN+rVV10": 1.428, "PBEsol": 1.323, "RPBE": 0.947, "LDA": 1.395}, "vicinal_face's_work_function_eV": {"r²SCAN+rVV10": 4.67, "PBEsol": 4.66, "RPBE": 4.52, "LDA": 4.81}, "step_dipole_debye_per_period": {"r²SCAN+rVV10": 0.003, "PBEsol": -0.047, "RPBE": -0.023, "LDA": -0.062}, "change_in_PBEsol's_dipole_on_the_thinner_slab": "-0.005 debye (10%)", "in_PBEsol": {"missing_neighbours_per_period_beyond_the_terraces'": 1.33, "fall_in_the_step's_energy_by_relaxation_meV_per_period": 105, "slab": {"face": "(110)", "atoms": {"Si": 16, "Ni": 8}, "thickness_in_the_terrace's_layers": 6.0, "cell_ang": [[3.813, 0.0, 0.0], [0.0, 5.392, 0.0], [0.0, 0.0, 25.3]], "upper_face's_atoms_that_lack_neighbours": ["Si at 0.95 0.08 19.33; 7 neighbours; moved by +0.00 +0.08 +0.01; bonds +0.5%", "Si at 0.95 2.62 19.33; 7 neighbours; moved by +0.00 -0.08 +0.01; bonds +0.5%", "Ni at 2.86 4.04 19.29; 6 neighbours; moved by +0.00 +0.00 -0.04; bonds +0.1%; d centre -2.75 eV"]}}}, {"ending": "the second, in which the atom with fewest neighbours is Ni, with 4, and each period has 1 fewer Si atom than the crystal and its terraces would have", "step_energy_meV_per_period": {"r²SCAN+rVV10": 1292, "PBEsol": 1345, "RPBE": 956, "LDA": 1406}, "step_energy_meV_per_ang": {"r²SCAN+rVV10": 340.0, "PBEsol": 352.8, "RPBE": 247.0, "LDA": 370.6}, "agreement": "The methods agree on its sign, and their range is 36% of their mean.", "step_energy_at_the_Ni-rich_limit_meV_per_period": {"r²SCAN+rVV10": 1021, "PBEsol": 1007, "RPBE": 722, "LDA": 1060}, "step_energy_at_the_Si-rich_limit_meV_per_period": {"r²SCAN+rVV10": 1564, "PBEsol": 1683, "RPBE": 1191, "LDA": 1751}, "changes_in_PBEsol's_energy_per_period_in_numerical_checks": {"a slab about 13 Å thick in place of 18": "+15 meV (1%)", "a k-mesh about 1.25 times as coarse each way": "+7 meV (1%)", "the two flat slabs of the nearest thicknesses in place of the line through all": "-13 meV (1%)"}, "trial_with_spin": "In r²SCAN+rVV10, on the relaxation's k-mesh and begun with 1 μB on each transition-metal atom, the thinner slab kept no moment over 0.05 μB.", "vicinal_face's_surface_energy_J_per_m2": {"r²SCAN+rVV10": 2.12, "PBEsol": 2.049, "RPBE": 1.453, "LDA": 2.154}, "vicinal_face's_work_function_eV": {"r²SCAN+rVV10": 4.74, "PBEsol": 4.66, "RPBE": 4.45, "LDA": 4.86}, "step_dipole_debye_per_period": {"r²SCAN+rVV10": -0.034, "PBEsol": -0.047, "RPBE": 0.018, "LDA": -0.088}, "change_in_PBEsol's_dipole_on_the_thinner_slab": "-0.015 debye (33%)", "in_PBEsol": {"missing_neighbours_per_period_beyond_the_terraces'": 5.33, "fall_in_the_step's_energy_by_relaxation_meV_per_period": 186, "slab": {"face": "(110)", "atoms": {"Ni": 8, "Si": 14}, "thickness_in_the_terrace's_layers": 6.0, "cell_ang": [[3.813, 0.0, 0.0], [0.0, 5.392, 0.0], [0.0, 0.0, 25.3]], "upper_face's_atoms_that_lack_neighbours": ["Si at 0.95 2.89 19.18; 5 neighbours; moved by +0.00 +0.19 -0.14; bonds -3.2%", "Ni at 2.86 4.05 19.17; 4 neighbours; moved by +0.00 +0.00 -0.15; bonds -4.7%; d centre -2.33 eV", "Si at 2.86 0.07 17.46; 8 neighbours; moved by +0.00 +0.07 +0.04; bonds -0.2%", "Ni at 0.95 1.43 17.37; 7 neighbours; moved by +0.00 +0.08 -0.05; bonds -1.1%; d centre -3.22 eV"]}}}, {"ending": "the third, in which the atom with fewest neighbours is Si, with 3, and each period has 1 more Si atom than the crystal and its terraces would have", "step_energy_meV_per_period": {"r²SCAN+rVV10": 1615, "PBEsol": 1453, "RPBE": 1338, "LDA": 1512}, "step_energy_meV_per_ang": {"r²SCAN+rVV10": 424.8, "PBEsol": 381.2, "RPBE": 345.5, "LDA": 398.7}, "agreement": "The methods agree on its sign, and their range is 19% of their mean.", "step_energy_at_the_Ni-rich_limit_meV_per_period": {"r²SCAN+rVV10": 1886, "PBEsol": 1791, "RPBE": 1572, "LDA": 1857}, "step_energy_at_the_Si-rich_limit_meV_per_period": {"r²SCAN+rVV10": 1343, "PBEsol": 1115, "RPBE": 1103, "LDA": 1167}, "changes_in_PBEsol's_energy_per_period_in_numerical_checks": {"a slab about 13 Å thick in place of 18": "+14 meV (1%)", "a k-mesh about 1.25 times as coarse each way": "+7 meV (1%)", "the two flat slabs of the nearest thicknesses in place of the line through all": "-5 meV (0%)"}, "trial_with_spin": "In r²SCAN+rVV10, on the relaxation's k-mesh and begun with 1 μB on each transition-metal atom, the thinner slab kept no moment over 0.05 μB.", "vicinal_face's_surface_energy_J_per_m2": {"r²SCAN+rVV10": 2.373, "PBEsol": 2.133, "RPBE": 1.741, "LDA": 2.238}, "vicinal_face's_work_function_eV": {"r²SCAN+rVV10": 5.05, "PBEsol": 4.89, "RPBE": 4.76, "LDA": 5.04}, "step_dipole_debye_per_period": {"r²SCAN+rVV10": -0.202, "PBEsol": -0.176, "RPBE": -0.155, "LDA": -0.183}, "change_in_PBEsol's_dipole_on_the_thinner_slab": "-0.007 debye (4%)", "in_PBEsol": {"missing_neighbours_per_period_beyond_the_terraces'": 5.33, "fall_in_the_step's_energy_by_relaxation_meV_per_period": 256, "slab": {"face": "(110)", "atoms": {"Si": 16, "Ni": 7}, "thickness_in_the_terrace's_layers": 5.3, "cell_ang": [[3.813, 0.0, 0.0], [0.0, 5.392, 0.0], [0.0, 0.0, 27.3]], "upper_face's_atoms_that_lack_neighbours": ["Si at 1.91 4.76 20.92; 3 neighbours; moved by +0.00 +0.71 -0.36; bonds -2.7%", "Si at 0.00 1.27 19.48; 7 neighbours; moved by +0.00 -0.08 +0.12; bonds +1.9%", "Si at 0.00 4.12 19.47; 9 neighbours; moved by +0.00 +0.08 +0.10; bonds -0.9%", "Ni at 1.91 2.77 19.37; 7 neighbours; moved by +0.00 +0.08 +0.00; bonds +1.8%; d centre -2.86 eV"]}}}], "terrace's_surface_energy_J_per_m2": {"r²SCAN+rVV10": 1.356, "PBEsol": 1.226, "RPBE": 0.894, "LDA": 1.282}, "terrace's_work_function_eV": {"r²SCAN+rVV10": 4.68, "PBEsol": 4.57, "RPBE": 4.48, "LDA": 4.7}, "crystal's_formation_energy_eV_per_formula_unit": {"r²SCAN+rVV10": -1.09, "PBEsol": -1.35, "RPBE": -0.94, "LDA": -1.38}, "bulk_lattices_ang": {"r²SCAN+rVV10": {"a": 5.376}, "PBEsol": {"a": 5.392}, "RPBE": {"a": 5.476}, "LDA": {"a": 5.363}}, "doubts": ["Some of these results are doubtful; see the notes after them."], "notes_on_the_results": {"doubts": ["Of the second ending: The thinner slab moves PBEsol's dipole of -0.047 debye by 0.015, so the dipoles are only rough."]}, "run_times": ["r²SCAN+rVV10 fit of a bulk lattice, in VASP, 3 runs (1 to 3 atoms): 257 to 470 s each on 16 vCPUs (AMD EPYC).", "PBEsol fit of a bulk lattice, in VASP, 3 runs (1 to 3 atoms): 43 to 123 s each on 16 vCPUs (AMD EPYC).", "RPBE fit of a bulk lattice, in VASP, 3 runs (1 to 3 atoms): 58 to 82 s each on 16 vCPUs (AMD EPYC, Intel Xeon).", "LDA fit of a bulk lattice, in VASP, 3 runs (1 to 3 atoms): 60 to 122 s each on 16 vCPUs (AMD EPYC, Intel Xeon).", "PBEsol relaxation of a slab, in VASP, 12 runs (9 to 24 atoms): 129 to 945 s each on 16 vCPUs (AMD EPYC).", "r²SCAN+rVV10 single point of a slab, in VASP, 13 runs (9 to 24 atoms): 263 to 1,868 s each on 16 vCPUs (AMD EPYC, Intel Xeon).", "PBEsol single point of a slab, in VASP, 15 runs (9 to 24 atoms): 83 to 506 s each on 16 vCPUs (AMD EPYC, Intel Xeon).", "RPBE single point of a slab, in VASP, 9 runs (9 to 24 atoms): 113 to 579 s each on 16 vCPUs (AMD EPYC, Intel Xeon).", "LDA single point of a slab, in VASP, 9 runs (9 to 24 atoms): 104 to 566 s each on 16 vCPUs (AMD EPYC, Intel Xeon)."]}